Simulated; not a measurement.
{"material": "amorphous Si₆₁Ti₂₅Al₈Zr₆ oxide", "family": "silicate glasses and oxynitrides", "design": {"base": "Si", "second": "Ti", "second_percent": 25, "third": "Zr", "third_percent": 6, "fourth": "Al", "fourth_percent": 8, "nitrogen": 0}, "nominal_atomic_percent": {"Al": 2.7, "O": 66.22, "Si": 20.61, "Ti": 8.45, "Zr": 2.03}, "method": "One cell of this glass, which learned potentials quenched from the melt and DFT then relaxed. One cell's values scatter about the glass's. Springs kept the hot anions from pairing. So fast a quench leaves more disorder than a real glass has, and the composition may really crystallise or unmix. VASP then calculated the cells in r²SCAN+rVV10 at one k-point, without spin. A cell counts as relaxed if no force is over 0.15 eV/Å. A learned potential proposes how the ions follow a strain or a field, and directions in which it slides are pinned. That can leave one cell's modulus a fifth too high. The moduli are Voigt's averages, an upper bound. Neighbours are counted within 1.32 times the cation's usual distance to its three nearest anions, and their means are over the cations. The mean bond length averages each kind of bond's median. The formation energy is from the elements' crystals and molecules, whose runs had their own cutoff and k-meshes, with no correction. The electrons' responses are plain r²SCAN's. The spectrum is of independent electrons on a finer mesh, with the empty bands raised by HSE06's shift. Tauc's line is fitted where α is 30,000 to 200,000 per cm, and no gap is given where it ends well below the cells' lowest transitions. The index is at 633 nm, from ε∞ in a finite field, with that spectrum's dispersion.", "check_against_measurements": {"summary": "Against measurements on dense films and bulk glasses of oxides and oxynitrides, this method's mean error, and its root-mean-square error in a change, were: density 1% low and 5% (45 cases); Young's modulus 18% low and 21% (29 cases); index 1% high and 3% (34 cases); dielectric constant κ 3% low and 37% (76 cases); Tauc gap 13% low and 23% (31 cases, and 1 with no value). Over amorphous materials of all sorts, they were 1% high and 2% for 50 bond lengths, and 1% high and 13% for 53 coordination numbers. No formation energy or thermal conductivity was compared.", "properties": {"density": {"bar": "met", "least_change_taken_as_resolved": "12%"}, "Young's modulus": {"bar": "missed, with an error in a change of 21% (23% among films), against a bar of 11% and 64% for predicting no change", "least_change_taken_as_resolved": "26%"}, "refractive index": {"bar": "missed, with an error in a change of 4.1% among films, against a bar of 3.5% and 19% for predicting no change", "least_change_taken_as_resolved": "7%"}, "dielectric constant κ": {"bar": "missed, with an error in a change of 37% (45% among films), against a bar of 15% and 90% for predicting no change", "least_change_taken_as_resolved": "45%"}, "Tauc gap": {"bar": "missed, with an error in a change of 23%, against a bar of 9% and 39% for predicting no change", "least_change_taken_as_resolved": "26%"}, "mean bond length": {"bar": "missed, with an error in a change of 2.7% among films, against a bar of 2% and 22% for predicting no change", "least_change_taken_as_resolved": "4%"}, "mean coordination number": {"bar": "missed, with an error in a change of 13% (15% among films), against a bar of 10% and 69% for predicting no change", "least_change_taken_as_resolved": "17%"}}}, "atoms_in_the_cell": {"Al": 2, "O": 67, "Si": 21, "Ti": 9, "Zr": 2}, "density_g_per_cm3": 2.618, "youngs_modulus_gpa": 59.49, "mean_coordination": 4.235, "mean_bond_length_angstrom": 1.718, "formation_energy_ev_per_atom": -3.077, "bulk_modulus_gpa": 38.015, "shear_modulus_gpa": 24.004, "failures": [], "structure_from_the_learned_potential": {"cubic_cell_side_angstrom": 11.333, "positions_angstrom": {"Al": [[1.113, 5.62, 6.161], [1.826, 10.089, 4.402]], "O": [[5.523, 1.995, 0.198], [4.939, 9.726, 6.407], [10.106, 6.796, 3.346], [7.398, 9.761, 2.144], [8.686, 2.354, 7.408], [8.058, 6.663, 5.481], [4.851, 5.037, 4.154], [7.4, 3.959, 9.115], [0.157, 9.211, 7.749], [4.413, 0.152, 8.283], [7.436, 6.003, 2.735], [8.604, 0.82, 4.893], [4.75, 7.338, 5.307], [1.549, 4.258, 7.286], [11.128, 2.84, 3.295], [2.753, 0.005, 3.617], [6.013, 4.263, 1.459], [6.368, 10.784, 11.223], [8.427, 0.849, 1.841], [6.222, 1.951, 4.372], [5.435, 0.237, 2.238], [2.265, 0.062, 9.821], [10.743, 2.45, 5.814], [6.637, 3.875, 6.586], [3.687, 3.044, 6.156], [6.707, 10.014, 8.302], [8.851, 5.059, 7.328], [0.44, 6.342, 7.839], [2.621, 5.866, 5.422], [6.755, 10.687, 4.307], [2.453, 8.764, 9.735], [6.388, 0.61, 6.604], [5.539, 6.877, 1.106], [8.432, 2.885, 0.06], [8.024, 8.797, 10.541], [0.897, 10.29, 0.611], [9.05, 4.076, 4.302], [9.485, 7.634, 7.5], [3.876, 4.081, 11.3], [5.084, 8.271, 9.693], [3.829, 4.138, 8.611], [0.39, 10.392, 5.362], [1.994, 11.002, 7.239], [2.714, 8.928, 5.271], [4.106, 2.647, 2.285], [4.989, 9.063, 3.072], [2.454, 2.006, 8.197], [1.598, 4.437, 10.044], [10.957, 2.89, 8.465], [7.689, 5.751, 0.106], [0.747, 9.216, 3.063], [10.112, 4.993, 9.939], [3.534, 7.795, 7.593], [7.106, 7.064, 8.039], [10.719, 0.432, 7.461], [3.715, 0.129, 0.572], [11.049, 0.226, 2.759], [1.658, 1.723, 1.78], [9.004, 0.239, 10.811], [3.29, 8.836, 0.856], [0.017, 4.871, 5.064], [9.811, 9.713, 1.596], [3.408, 6.333, 9.922], [10.641, 1.914, 0.812], [9.429, 9.229, 4.407], [3.295, 6.819, 3.053], [0.179, 7.461, 5.733]], "Si": [[11.07, 7.729, 7.306], [11.328, 10.138, 1.891], [9.101, 1.505, 0.511], [5.593, 10.789, 7.419], [2.895, 3.378, 7.508], [3.958, 8.462, 6.158], [0.115, 1.755, 2.182], [7.879, 3.754, 7.587], [6.043, 10.216, 2.919], [3.604, 7.765, 9.21], [2.812, 0.464, 8.384], [7.011, 0.79, 5.132], [8.32, 6.589, 7.077], [10.572, 3.554, 4.649], [0.438, 10.623, 6.96], [3.839, 6.256, 4.489], [5.344, 0.44, 0.582], [3.205, 4.738, 9.987], [6.651, 5.745, 1.349], [4.853, 3.281, 0.975], [10.28, 1.991, 7.288]], "Ti": [[10.804, 8.206, 4.177], [8.474, 4.433, 10.483], [2.443, 10.046, 11.022], [4.242, 7.843, 1.929], [6.79, 8.459, 9.197], [3.228, 1.023, 2.248], [0.225, 4.55, 8.894], [8.681, 5.836, 3.988], [8.136, 10.185, 0.319]], "Zr": [[8.853, 10.868, 3.358], [5.325, 3.485, 5.207]]}}, "structure_relaxed_by_dft": {"cubic_cell_side_angstrom": 11.389, "positions_angstrom": {"Al": [[1.122, 5.63, 6.172], [1.809, 10.137, 4.429]], "O": [[5.534, 1.995, 0.203], [4.942, 9.782, 6.435], [10.123, 6.767, 3.317], [7.464, 9.836, 2.17], [8.739, 2.377, 7.437], [8.092, 6.679, 5.475], [4.889, 5.078, 4.193], [7.464, 3.957, 9.175], [0.134, 9.254, 7.725], [4.434, 0.151, 8.32], [7.452, 5.982, 2.734], [8.655, 0.803, 4.96], [4.749, 7.39, 5.348], [1.564, 4.281, 7.301], [11.202, 2.843, 3.313], [2.772, 11.366, 3.643], [5.997, 4.29, 1.432], [6.395, 10.822, 11.325], [8.506, 0.924, 1.966], [6.269, 1.962, 4.402], [5.485, 0.248, 2.27], [2.345, 0.096, 9.926], [10.786, 2.46, 5.827], [6.661, 3.877, 6.633], [3.72, 3.083, 6.188], [6.724, 10.06, 8.332], [8.87, 5.087, 7.348], [0.427, 6.374, 7.825], [2.625, 5.907, 5.429], [6.808, 10.758, 4.328], [2.493, 8.832, 9.81], [6.402, 0.606, 6.631], [5.578, 6.923, 1.117], [8.485, 2.911, 0.109], [8.041, 8.825, 10.588], [0.925, 10.346, 0.636], [9.1, 4.074, 4.304], [9.531, 7.656, 7.47], [3.866, 4.085, 11.329], [5.119, 8.318, 9.725], [3.829, 4.172, 8.646], [0.415, 10.538, 5.395], [1.994, 11.034, 7.355], [2.696, 8.983, 5.316], [4.11, 2.652, 2.277], [5.051, 9.109, 3.089], [2.485, 2.013, 8.221], [1.592, 4.512, 10.052], [11.019, 2.937, 8.466], [7.72, 5.762, 0.1], [0.739, 9.258, 3.085], [10.155, 5.02, 9.967], [3.537, 7.853, 7.638], [7.142, 7.111, 8.05], [10.781, 0.454, 7.507], [3.747, 0.115, 0.625], [11.116, 0.211, 2.784], [1.67, 1.693, 1.801], [8.999, 0.248, 10.955], [3.33, 8.896, 0.881], [0.013, 4.884, 5.084], [9.863, 9.771, 1.6], [3.438, 6.375, 9.959], [10.695, 1.902, 0.84], [9.53, 9.255, 4.402], [3.332, 6.871, 3.078], [0.168, 7.493, 5.704]], "Si": [[11.117, 7.767, 7.278], [11.386, 10.184, 1.902], [9.133, 1.525, 0.59], [5.606, 10.84, 7.449], [2.908, 3.397, 7.541], [3.949, 8.521, 6.194], [0.123, 1.743, 2.208], [7.916, 3.77, 7.633], [6.096, 10.278, 2.943], [3.629, 7.82, 9.257], [2.836, 0.472, 8.457], [7.056, 0.799, 5.173], [8.347, 6.62, 7.078], [10.628, 3.563, 4.66], [0.444, 10.699, 6.998], [3.863, 6.295, 4.52], [5.377, 0.442, 0.614], [3.21, 4.78, 10.023], [6.669, 5.756, 1.336], [4.846, 3.289, 0.958], [10.335, 2.011, 7.31]], "Ti": [[10.852, 8.171, 4.122], [8.532, 4.443, 10.548], [2.485, 10.109, 11.11], [4.286, 7.891, 1.953], [6.826, 8.505, 9.221], [3.239, 1.012, 2.284], [0.207, 4.599, 8.911], [8.7, 5.825, 3.984], [8.164, 10.196, 0.327]], "Zr": [[8.915, 10.927, 3.41], [5.362, 3.503, 5.23]]}}, "run_times": ["melt and quench on the learned potential PET-MAD-S 1.6 (with VASP's single points, to correct its pressure), 6 runs (98 to 101 atoms): 4,873 to 5,704 s each on 4 vCPUs (AMD EPYC).", "r²SCAN+rVV10 relaxation in VASP, 6 runs (98 to 101 atoms): 684 to 1,617 s each on 16 vCPUs (AMD EPYC, Intel Xeon).", "r²SCAN response to a field in VASP, 4 runs (98 to 101 atoms): 1,531 to 1,934 s each on 16 vCPUs (AMD EPYC).", "r²SCAN+rVV10 force constants in VASP, 4 runs (98 to 101 atoms): 716 to 1,025 s each on 16 vCPUs (AMD EPYC).", "r²SCAN+rVV10 elastic constants in VASP, 6 runs (98 to 101 atoms): 747 to 1,355 s each on 16 vCPUs (AMD EPYC, Intel Xeon).", "HSE06 levels in VASP, 4 runs (98 to 101 atoms): 141 to 189 s each on 16 vCPUs (AMD EPYC, Intel Xeon).", "r²SCAN optical spectrum in VASP, 4 runs (98 to 101 atoms): 433 to 767 s each on 16 vCPUs (AMD EPYC, Intel Xeon).", "r²SCAN response to a field in VASP (again, by damped steps, as the Born charges had missed their sum rule) (101 atoms): 2,149 s on 16 vCPUs (AMD EPYC)."]}